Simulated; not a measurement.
{"formula": "Mg(IO3)2", "space_group": "P2_1", "property": "refractive index and optical absorption", "method": {"name": "r²SCAN by independent particles, moved to HSE06's gap, without excitons, local fields, phonons or spin–orbit coupling", "program": "dft", "known_error": "In our tests on 54 crystals with direct gaps over 1.2 eV, it missed the refractive index measured below the gap by 3% on average, while Abbe numbers were about a quarter too high, and absorption near the edge was often only half the measured."}, "notes": ["Local fields, which are strong in a molecule or a molecular ion, would lower the index most along its bonds, and can halve the birefringence. If p, d or f levels of I form a band edge, spin–orbit coupling mixes them, which can brighten a weak or forbidden transition, though not one that parity forbids, and can shrink the spread between polarisations.", "Coordinates of k are in the reciprocal axes of the conventional cell.", "The remaining notes are on the crystal's structure and ground state.", "The gap in r²SCAN is typically 20 to 30% too narrow, by our tests."], "caution": "The crystal's structure or ground state is in some doubt; see the notes after the results.", "values": {"refractive_index_at_long_wavelengths": 1.92, "electronic_permittivity": 3.67, "refractive_index_at_589_nm": 1.96, "refractive_index_at_589_nm_by_polarisation": {"along b": 1.83, "at 4° from a": 2.02, "nearly perpendicular to the ab plane": 2.02}, "birefringence_at_long_wavelengths": 0.174, "birefringence_at_589_nm": 0.19, "abbe_number": 29, "onset_of_direct_absorption_at_1_per_μm_eV": 5.13, "onset_above_band_gap_eV": 0.14, "onset_of_direct_absorption_at_10_per_μm_eV": 5.28, "direct_absorption_at_589_nm_per_μm": 0, "efficiency_of_an_ideal_solar_cell_0.5_μm_thick_by_direct_absorption_percent": 0.0}, "structure": {"cell": {"a": 5.506, "b": 5.161, "c": 9.457, "beta": 90.33}, "sites": [["Mg", "2a", 0.2325, 0, 0.2455], ["I", "2a", 0.2622, 0.5734, 0.5669], ["I", "2a", 0.2697, 0.0924, 0.8994], ["O", "2a", 0.0127, 0.2331, 0.3731], ["O", "2a", 0.089, 0.2875, 0.7786], ["O", "2a", 0.1567, 0.2143, 0.0662], ["O", "2a", 0.3322, 0.7843, 0.4195], ["O", "2a", 0.4494, 0.7764, 0.1073], ["O", "2a", 0.4712, 0.7216, 0.6925]], "relaxed_in": "r²SCAN", "starting_structure": "a calculated one from the Materials Project"}, "ground_state": {"method": "r²SCAN", "program": "dft", "energy_above_hull_meV_per_atom": 0, "magnetic_order": "none"}, "notes_on_the_results": {"notes": ["Every transition is moved up by 0.95 eV, which makes the least direct gap 5.07 eV, as in HSE06. The band gap in HSE06 is 4.99 eV, and without phonons nothing is absorbed between the two.", "The transition across r²SCAN's least direct gap, at a point near k = (0.4, 0, 0), is weak: its Kane energy 2|p|²/m is 0.09 eV, as a mean over polarisations. The first transition at that point whose mean Kane energy is 1 eV or more lies 1.17 eV higher.", "Some polarisation reaches 1 per μm at 5.10 eV, and at 5.20 eV all of them do, a spread of 0.10 eV. The first polarisation lies at 13° from c and the last along b, 90° apart.", "Up to 12 eV, the mean ε₂, smoothed, has a peak of 4.8 at 7.2 eV.", "The onsets share the error of HSE06's gap. In our tests on crystals other than halides to which it gave 4 to 6 eV, HSE06 missed 14 measured band gaps by 0.4 eV on average, nearly always too narrow, and 28 edges of absorption by as much, either way.", "The remaining notes are on the crystal's structure and ground state.", "Only estimates put some other structures of this formula higher, so one may still be lower. They rest on stored DFT results in the DFT code's r²SCAN+rVV10, shifted by a fit to the scale of the DFT code's r²SCAN. Only the shift depends on structures that a learned potential relaxed."]}, "run_times": {"this_property": ["HSE06 single point with band energies (18 atoms, 18 k-points, bands at 12 k-points): 40 s on 16 vCPUs (AMD EPYC).", "r²SCAN single point with independent-particle optics, 2 runs (18 atoms, 64 k-points): 68 s (1 k-point for the optics, 33 empty bands) and 10 min (57 empty bands) on 4 vCPUs (AMD EPYC).", "Together these used 56 vCPU-minutes."]}}